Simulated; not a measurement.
{"formula": "Sc6Ir5In", "space_group": "Immm", "property": "relaxed structure and formation energy", "method": {"name": "r²SCAN", "program": "our DFT code", "known_error": "On alloys and other crystals with few anions or none in our tests, it missed measured formation enthalpies by 0.05 eV per atom and volumes by 1.5% on average. Its competing phases and elements may have used any of our builds. Put on one zero, their energies agreed within 0.13 meV per atom in nine of ten, but about one magnetic run in fifty ended in another state."}, "notes": ["A learned potential took the relaxation's first steps, and DFT finished it. No distortion of lower symmetry was looked for, except any that an order of spins or orbitals brings, so the crystal may be unstable against one.", "The values with spin–orbit coupling rest on a further run, with no atom moved. All the others leave it out. In our tests on six compounds, our DFT code and VASP differed by 0.01 eV per atom on average in the coupling's effect on the formation energy.", "The hull is built from a list of measured and predicted phases of these elements, in the same method. Most of those were relaxed by a learned potential and then loosely by DFT, which in a few left the potential's cell as it was.", "In our tests the cohesive energies of 22 transition metals missed by 0.4 eV per atom on average, and a compound carries its elements' errors in proportion.", "The states at the Fermi level are averaged over about 0.1 eV.", "A label such as Sc1 counts that element's sites, in the structure's order.", "The formation energy is relative to hcp Sc (ferromagnetic in r²SCAN, unlike the real metal; the moments lower that metal by about 40 meV per Sc atom), fcc Ir and tetragonal In.", "Our list of phases has no other structure of this formula, so none was compared."], "structure": {"cell": {"a": 4.629, "b": 6.474, "c": 13.903}, "sites": [["Sc", "4g", 0, 0.2362, 0], ["Sc", "8l", 0, 0.2563, 0.328], ["Ir", "2b", 0, 0.5, 0.5], ["Ir", "4i", 0, 0, 0.1669], ["Ir", "4j", 0.5, 0, 0.3361], ["In", "2c", 0.5, 0.5, 0]], "relaxed_in": "r²SCAN", "before_relaxation": {"source": "a calculated one from the Alexandria database", "space_group": "Immm", "cell": {"a": 4.524, "b": 6.868, "c": 13.621}, "sites": [["Sc", "4g", 0, 0.2322, 0], ["Sc", "8l", 0, 0.2588, 0.328], ["Ir", "2b", 0, 0.5, 0.5], ["Ir", "4i", 0, 0, 0.1685], ["Ir", "4j", 0.5, 0, 0.3372], ["In", "2c", 0.5, 0.5, 0]]}}, "values": {"formation_energy_eV_per_atom": -0.983, "energy_above_hull_meV_per_atom": 49, "cohesive_energy_eV_per_atom": 6.17, "band_gap_eV": 0.0, "states_at_fermi_level_per_eV_per_atom": 0.2, "unenhanced_sommerfeld_coefficient_mJ_per_K2_per_mol_of_atoms": 0.48, "density_g_per_cm3": 10.73, "volume_Å3_per_atom": 17.36, "magnetic_order": "none", "formation_energy_with_spin_orbit_eV_per_atom": -0.97, "band_gap_with_spin_orbit_eV": 0.0, "states_at_fermi_level_with_spin_orbit_per_eV_per_atom": 0.19, "dimensions_of_bonding": 3, "is_polar": false, "nearest_neighbours_Å": {"Sc–Ir": 2.77, "Sc–In": 2.88}, "neighbours": {"Sc1": "6 Ir (2 at 2.77, 2 at 2.78 and 2 at 2.85 Å), 2 In at 2.88 Å and 6 Sc (1 at 3.06, 4 at 3.33 and 1 at 3.41 Å)", "Sc2": "7 Ir at 2.77 to 2.86 Å, 1 In at 2.91 Å and 6 Sc at 3.16 to 3.33 Å", "Ir1": "8 Sc (4 at 2.77 and 4 at 2.86 Å), 2 In at 3.24 Å and 4 Ir at 3.28 Å", "Ir2": "8 Sc (2 at 2.78, 2 at 2.79 and 4 at 2.80 Å) and 6 Ir (2 at 3.24, 2 at 3.28 and 2 at 3.30 Å)", "Ir3": "8 Sc (2 at 2.77 and 6 at 2.85 Å), 4 Ir (2 at 3.24 and 2 at 3.30 Å) and 2 In at 3.25 Å", "In": "8 Sc (4 at 2.88 and 4 at 2.91 Å) and 6 Ir (2 at 3.24 and 4 at 3.25 Å)"}, "lowest_mixture_of_other_formulas": [{"formula": "Sc5Ir4In", "space_group": "P4/mmm", "share_of_atoms": 0.833, "formation_energy_eV_per_atom": -1.014, "structure_is_from": "Alexandria"}, {"formula": "ScIr", "space_group": "Pm-3m", "share_of_atoms": 0.167, "formation_energy_eV_per_atom": -1.122, "structure_is_from": "the Materials Project"}], "energy_above_that_mixture_meV_per_atom": 49}, "notes_on_the_results": {"notes": ["No lower state came from starting with parallel spins. The first, coarse run had moments, which died in the relaxation.", "It has no gap, as the valence and conduction bands overlap, by at least 0.37 eV.", "With spin–orbit coupling it has no gap, as the valence and conduction bands overlap by at least 0.18 eV. Without it there is none, as they overlap by at least 0.37 eV. The two overlaps come from different k-points, so a change in them needn't all be the coupling's."]}, "run_times": {"relaxation_and_ground_state": ["The learned potential PET-MAD, first guess at the structure, which DFT may not use (12 atoms): 9 s on 4 vCPUs (AMD EPYC).", "Our DFT code, r²SCAN single point, 4 runs (12 atoms): from 13 s (160 k-points, light settings) to 26 s (48 k-points, spin-polarised) on 4 vCPUs, summing to 80 s.", "Our DFT code, r²SCAN single point (12 atoms, 480 k-points): 22 s on 16 vCPUs (Intel Xeon).", "Our DFT code, r²SCAN relaxation, 3 runs (12 atoms): from 11 s to 26 s (both of those: 200 k-points, spin-polarised, 6 steps) on 16 vCPUs, summing to 59 s.", "Our DFT code, r²SCAN single point with band energies, 3 runs (12 atoms, 240 k-points): from 5 s (bands at 50 k-points) to 24 s (bands at 597 k-points) on 16 vCPUs, summing to 41 s.", "Our DFT code, r²SCAN single point with band energies (12 atoms, 240 k-points, bands at 13 k-points): 9 s on 4 vCPUs (AMD EPYC).", "Our DFT code, r²SCAN single point with density of states (12 atoms, 135 k-points, 1,080-point k-mesh for the density of states): 6 s on 16 vCPUs (AMD EPYC).", "Our DFT code, r²SCAN+SOC single point with density of states (12 atoms, 135 k-points, 1,080-point k-mesh for the density of states): 32 s on 16 vCPUs (AMD EPYC).", "Our DFT code, r²SCAN+SOC single point with band energies (12 atoms, 135 k-points, bands at 11 k-points): 25 s on 16 vCPUs (Intel Xeon).", "Together these used 56 vCPU-minutes."]}}